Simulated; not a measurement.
{"formula": "Sr2Bi4Ti5O18", "space_group": "P1", "property": "spin–orbit splittings at the band edges", "method": {"name": "r²SCAN with spin–orbit coupling", "program": "dft", "known_error": "In our tests on 11 semiconductors with no atom heavier than tellurium, r²SCAN's split-off energies were typically 5% under the measured ones (in Carrier and Wei, arXiv:cond-mat/0403409), while its gaps are usually too narrow, and its spin splittings have had only one test against measurement (Sakano et al., arXiv:1205.3005)."}, "notes": ["The bands, and so the gap, were made self-consistent with spin–orbit coupling, with no atom moved.", "Coordinates of k are in the reciprocal axes of the conventional cell."], "caution": "The crystal's structure or ground state is in some doubt; see the notes after the results.", "values": {"r²SCAN_gap_without_the_coupling_eV": 2.67, "r²SCAN_gap_with_the_coupling_eV": 2.59, "valence_top_at": "Γ", "conduction_bottom_at": "near k = (0.02, 0.02, −0.5)", "valence_spin_splitting_meV": 0, "valence_spin_splitting_coefficient_α_eV_Å": "under 0.05", "conduction_spin_splitting_meV": 14, "conduction_spin_splitting_coefficient_α_eV_Å": 0.22}, "structure": {"cell": {"a": 5.473, "b": 5.495, "c": 24.635, "alpha": 96.37, "beta": 90.17, "gamma": 90.63}, "sites": [["Sr", "1a", 0, 0, 0], ["Sr", "1a", -0.0022, 0.1676, 0.3319], ["Sr", "1a", 0.4901, 0.67, 0.3325], ["Sr", "1a", 0.4995, 0.5877, 0.1707], ["Bi", "1a", 0.003, 0.2017, 0.5015], ["Bi", "1a", 0.0184, 0.0428, 0.1633], ["Bi", "1a", 0.0296, 0.8228, 0.7981], ["Bi", "1a", 0.4892, 0.3257, 0.7971], ["Bi", "1a", 0.4978, 0.7007, 0.5015], ["Bi", "1a", 0.5263, 0.4701, 0.9849], ["Bi", "1a", 0.53, 0.7651, 0.6938], ["Bi", "1a", 0.9822, 0.2663, 0.6946], ["Ti", "1a", -0.0025, 0.5399, 0.0857], ["Ti", "1a", 0.01, 0.4591, 0.9124], ["Ti", "1a", 0.4927, 0.9469, 0.9124], ["Ti", "1a", 0.4966, 0.1304, 0.252], ["Ti", "1a", 0.4965, 0.2076, 0.4119], ["Ti", "1a", 0.4989, 0.2897, 0.5828], ["Ti", "1a", 0.5039, 0.0561, 0.086], ["Ti", "1a", 1.0023, 0.7911, 0.583], ["Ti", "1a", 0.9972, 0.7072, 0.4124], ["Ti", "1a", 0.994, 0.6281, 0.2533], ["O", "1a", 0.029, 0.6455, 0.1737], ["O", "1a", 0.0345, 0.4363, 0.8415], ["O", "1a", 0.0505, 0.7975, 0.4928], ["O", "1a", 0.1971, 0.857, 0.0877], ["O", "1a", 0.2189, 0.4613, 0.4059], ["O", "1a", 0.2073, 0.0982, 0.5789], ["O", "1a", 0.2504, 0.2252, 0.9316], ["O", "1a", 0.2305, 0.3968, 0.2589], ["O", "1a", 0.2504, 0.8963, 0.2623], ["O", "1a", 0.2419, 0.079, 0.7469], ["O", "1a", 0.2654, 0.5768, 0.7473], ["O", "1a", 0.2468, 0.7197, 0.9335], ["O", "1a", 0.2818, 0.5969, 0.5786], ["O", "1a", 0.2632, 0.9614, 0.4049], ["O", "1a", 0.2632, 0.3444, 0.0897], ["O", "1a", 0.432, 0.0948, 0.1738], ["O", "1a", 0.4336, 0.2928, 0.4928], ["O", "1a", 0.4596, 0.9207, 0.8414], ["O", "1a", 0.5231, 0.0455, 0.0121], ["O", "1a", 0.5328, 0.1997, 0.3342], ["O", "1a", 0.5598, 0.3459, 0.6541], ["O", "1a", 0.7123, 0.5211, 0.4226], ["O", "1a", 0.7192, 0.8069, 0.0984], ["O", "1a", 0.7366, 0.2251, 0.9251], ["O", "1a", 0.7261, 0.4111, 0.2469], ["O", "1a", 0.7264, 0.0378, 0.5612], ["O", "1a", 0.742, 0.081, 0.7477], ["O", "1a", 0.75, 0.9104, 0.2481], ["O", "1a", 0.7637, 0.5788, 0.7476], ["O", "1a", 0.7393, 0.7111, 0.927], ["O", "1a", 0.7618, 0.5391, 0.5603], ["O", "1a", 0.7627, 0.3, 0.1026], ["O", "1a", 0.7713, 0.0196, 0.4209], ["O", "1a", 0.9386, 0.8423, 0.6544], ["O", "1a", 0.9482, 0.5023, 0.0118], ["O", "1a", 0.9503, 0.6891, 0.3338]], "relaxed_in": "r²SCAN", "starting_structure": "a calculated one from the Materials Project"}, "ground_state": {"method": "r²SCAN", "program": "dft", "energy_above_hull_meV_per_atom": 3, "magnetic_order": "none"}, "notes_on_the_results": {"notes": ["Without the coupling, neither edge is a threefold level that lies clear of the other bands, so no split-off energy is given.", "Spins at the valence edge: the band's two branches lie within 1 meV of each other. Near Γ they have no splitting that is linear in k, or one with a coefficient under 0.05 eV Å. The fit gives about 0.005, which is too small to be resolved here.", "Spins at the conduction edge: the band's two branches lie 14 meV apart. The edge lies 0.034 Å⁻¹ from the zone-boundary point k = (0, 0, 0.5), where time reversal makes them meet, and 2.5 meV lower than the band there. Near that point they part by 2αk, with a linear coefficient α of 0.22 eV Å roughly along [2 1 0], 0.09 roughly along [1 −2 0], and next to nothing at right angles to both. The spins keep mostly to one axis, roughly along [3 −3 1]. Their component along it makes up 91% of their squared length, with each direction of k weighted by its splitting squared. But the spin–orbit field that splits the branches keeps less to one axis than the spins do, since they follow it more fully along some axes than along others. The field's share, which is the largest α² over the sum of α² along α's three principal axes, is 87%, and counts as the overall share. Rashba's pattern makes up 25% of the spins' squared length, with the same weights.", "The remaining notes are on the crystal's structure and ground state.", "The crystal's relaxation moved far from the starting structure.", "Without spin–orbit coupling, a wide gap in r²SCAN of an oxide of Bi is typically within about 10% of the measured edge of absorption."]}, "run_times": {"this_property": ["r²SCAN+SOC single point with band energies (58 atoms, 18 k-points, with a search for the band edges over many further k-points): 16 min on 16 vCPUs (Intel Xeon)."]}}